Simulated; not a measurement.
{"formula": "Zr2SnC", "space_group": "P6_3/mmc", "property": "electron–phonon coupling and superconductivity", "method": {"name": "Harmonic phonons and their coupling to the electrons by linear response in PBEsol, with spin–orbit coupling, and then the isotropic Eliashberg equations, with an assumed μ* of 0.13, the conventional value (arXiv:cond-mat/9604124), which we take at the phonons' root mean square energy", "program": "dft", "known_error": "In our tests on 11 heavy superconductors it gave 0.4 to 3.4 times the measured transition temperatures, and typically 0.8 times."}, "notes": ["The mesh of phonons stands for a supercell 13 Å wide. The electrons' smearing of 0.4 eV, with which the phonons were calculated, can hide a weak charge-density wave. For the sums over the Fermi surface, the phonons and their coupling were interpolated onto a much denser mesh.", "Our own script gets the gap at 0 K, which is Δ and not 2Δ, from the isotropic transition by Mitrović's fit, the coherence length from that gap, and the penetration depth from λ and the plasma energy, as means over directions for a crystal without defects.", "It's in PBEsol since we don't run r²SCAN's linear response with spin–orbit coupling."], "caution": "Some of these results are doubtful; see the notes after them.", "structure": {"cell": {"a": 3.375, "c": 14.659}, "sites": [["Zr", "4f", "1/3", "2/3", 0.5851], ["Sn", "2c", "1/3", "2/3", 0.25], ["C", "2a", 0, 0, 0]], "relaxed_in": "r²SCAN", "starting_structure": "a calculated one from the Materials Project"}, "values": {"electron_phonon_coupling_lambda": 0.45, "lambda_by_the_element_that_moves": {"Zr": 0.28, "Sn": 0.12, "C": 0.05}, "three_lowest_branches_share_of_lambda_percent": 18, "most_strongly_coupled_share_of_the_zone_that_gives_half_of_lambda_percent": 26, "superconducting_temperature_K": 0.89, "superconducting_temperature_at_other_mu_star_K": {"0.10": 1.7, "0.16": 0.39}, "superconducting_temperature_anisotropic_K": 1.9, "superconducting_temperature_by_mcmillans_formula_K": 1.1, "superconducting_temperature_by_allen_and_dynes_formula_K": 1.1, "superconducting_gap_meV": 0.14, "gap_spread_percent": 120, "london_penetration_depth_nm": 51, "coherence_length_nm": 590, "sommerfeld_coefficient_with_phonon_enhancement_mJ_per_K2_per_mol_of_formula_units": 6.5, "states_of_both_spins_at_fermi_level_per_eV_per_atom": 0.47, "plasma_energy_eV": 4.7, "root_mean_square_fermi_speed_1e6_m_per_s": 0.55, "coupling_weighted_logarithmic_mean_phonon_energy_meV": 21, "coupling_weighted_root_mean_square_phonon_energy_meV": 31, "lambda_times_mean_square_phonon_energy_meV2": 430, "phonon_energy_below_which_half_of_lambda_lies_meV": 23, "highest_phonon_energy_meV": 72}, "ground_state": {"method": "r²SCAN", "program": "dft", "energy_above_hull_meV_per_atom": 0, "magnetic_order": "none"}, "notes_on_the_results": {"notes": ["The values aren't for the structure given, but for the one to which it relaxes again in PBEsol without spin–orbit coupling, where its volume is 2.7% smaller.", "The density of states is averaged over much less than 0.1 eV, and a mean over that range differs from it.", "The anisotropic transition temperature is from equations that let the gap vary over the Fermi surface, and follow the density of states away from the Fermi level. At a quarter of that temperature, the middle 90% of the states at the Fermi level have gaps of 0.08 to 0.34 meV, a spread of 117% of their mean.", "With an eighth of the points on the mesh for the Fermi surface, λ comes out 1% lower, and the transition within 0.1 K. The density of states on the mesh for the Fermi surface is 6% above the converged one, so λ is probably about as much too high. The figure that is given for the states at the Fermi level is the converged one, and not the mesh's. There were 2 runs, in which the phonons' mesh, the k-points and the Fermi surface's mesh stood for supercells of the following widths. At 13, 27 and 80 Å, the Fermi surface wasn't well resolved, and λ was 0.46. The run at 13, 27 and 107 Å gave this result. The phonons' own mesh wasn't refined. At q = (0, 0, 0.5) and q = (0.5, 0, 0.5) in the reciprocal axes of the cell that is given, where a distortion would double the primitive cell, the phonons are merely interpolated, so an instability there could be missed."]}, "run_times": {"this_property": ["PBEsol single point, 2 runs (8 atoms): 4 s (98 k-points) and 8 s (900 k-points) on 4 vCPUs (Intel Xeon).", "PBEsol relaxation, 2 runs (8 atoms): 11 s (363 k-points, 6 steps) and 15 s (900 k-points, 4 steps) on 4 vCPUs (Intel Xeon).", "PBEsol+SOC DFPT electron–phonon coupling with its ground state, Boltzmann resistivity and Eliashberg equations, 2 runs (8 atoms, 128 k-points, 16-point q-mesh): 51 min (3,456-point fine k- and q-mesh) and 51 min (8,192-point fine k- and q-mesh) on 60 vCPUs (Intel Xeon).", "Together these used 102 vCPU-hours."]}}